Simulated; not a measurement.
{"material": "GaN with Y on 33.3% of the cation sites, stress-free", "series": ["GaN with 16 X on cation sites, in a cell of 48 formula units, stress-free: the element X changes", "GaN with n Y on cation sites, in a cell of 48 formula units, stress-free: the number n changes"], "method": "Plane-wave PAW DFT in our DFT code, with static nuclei, in a neutral periodic cell of 48 formula units, Ga32Y16N48. Structures were searched with the learned potential PET-MAD, which also proposed the steps, and relaxed on r²SCAN+rVV10's forces at the k-point (¼, ¼, ¼). Values in r²SCAN, PBEsol and LDA are each relaxed again in that functional, on its own lattice, and HSE06's are single points on the r²SCAN+rVV10 structures. Energies, gaps and charges are taken on four k-points that include Γ, after a search for lower electronic states, which also tries spin in the main method, and in the others if the gap is narrow. A gap is between the last filled and the first empty level there, a defect's included. The smooth cutoff is centred at 570 eV, or 510 eV in HSE06. The cell's size and c/a are free, and it keeps its hexagonal shape. The cations are in one fixed quasi-random arrangement. Coordinations are Hoppe's effective ones, with their weighted bond lengths. The dopants' and vacancies' sites aren't searched again in the reversed state, so it can differ in energy. Uniform reversal is a climbing elastic band on which the columns of atoms along c are held in step. The atoms are otherwise free. A barrier is its top over the starting state. That top wasn't tested for a second unstable direction, so a lower way may lie beside it. The polarisation is half the charge that a reversal moves along c, by Berry phases. Those phases, and the images' and the reversed state's energies, are at (¼, ¼, ¼). The steepest slope is the field along c at which the band's own path would run downhill throughout. Nothing is relaxed in a field, so it only estimates the intrinsic coercive field. Real films switch by nuclei and moving walls, at lower fields. The free path holds no atoms, and its barrier depends on the cell's size. It was searched with PET-MAD, on which its way between the saddles rests. The other methods have only the saddle that is highest in the main one.", "known_errors": ["The checks against measurements give mean differences, for r²SCAN+rVV10 unless another method is named. Our marks were set beforehand. A value's is in brackets, and changes between compositions or stresses have to be within 50% of their size, with 80% going the right way.", "The polarisation, against the remanent one of AlScN, AlBN, AlYN, AlGdN, GaScN and ZnMgO films: 7% off on 15 values (mark 10%); the changes are 37% off; 6 of 6 go the right way. This met our marks.", "The steepest slope of a uniform reversal's energy against its polarisation, in stress-free cells, against alloy films' coercive fields: 4.0 times as large on 9 values (mark 50%). This missed our marks. In clamped AlScN it's 6 times. Films switch by nuclei and moving walls.", "That slope's relative changes, against those of coercive fields: the changes are 39% off; 12 of 14 go the right way. This met our marks.", "Barriers have no measured values. Other dopants weren't checked, nor the effects of vacancies.", "VASP's r²SCAN+rVV10 differs by 1% on 6 barriers (of 228 meV per formula unit on average).", "In undoped crystals, on 24 barriers (of 409 meV per formula unit on average), the differences from the RPA are 3% for r²SCAN+rVV10, 4% for r²SCAN, 8% for PBEsol, 4% for LDA and 2% for HSE06.", "The free path is searched twice, the second time harder, and the lower sound one is kept. ", "Our DFT code warns that the Berry phases' mesh is coarse, but 2×2×4 k-points changed 7 polarisations by 0.2% at most.", "Another quasi-random arrangement of the dopants changed 12 uniform barriers by 4% on average, and 19 meV per formula unit at most."], "starting_state": {"r²SCAN+rVV10": {"a_A": 3.398, "c_A": 5.298, "c_over_a": 1.559, "mean_u": 0.3899, "least_and_most_buckling_of_a_column_A": [0.31, 0.73], "volume_per_cation_site_A3": 26.48, "by_element": {"Ga": {"coordination": 3.9, "bond_A": 1.973, "bader_charge_e": 1.61}, "Y": {"coordination": 4.0, "bond_A": 2.232, "bader_charge_e": 1.98}, "N": {"coordination": 3.6, "bond_A": 2.021, "bader_charge_e": -1.74}}}, "gap_eV": {"r²SCAN+rVV10": 2.26, "HSE06": 3.06}}, "uniform_reversal": {"by the layered hexagonal structure": {"motion": "Each buckled layer flattens, and buckles the other way.", "barrier_meV_per_formula_unit": {"r²SCAN+rVV10": 250.4, "r²SCAN": 256.3, "PBEsol": 225.6, "LDA": 233.3, "HSE06": 252.6}, "polarisation_uC_per_cm2": {"r²SCAN+rVV10": 106.0, "r²SCAN": 105.9, "PBEsol": 106.0, "LDA": 107.8}, "steepest_slope_as_a_field_there_and_back_MV_per_cm": {"r²SCAN+rVV10": [22.6, 23.2], "r²SCAN": [22.5, 23.3], "PBEsol": [20.8, 21.2], "LDA": [21.7, 22.2]}, "reversed_state's_energy_meV_per_formula_unit": {"r²SCAN+rVV10": 0.1, "r²SCAN": 0.4, "PBEsol": 0.3, "LDA": 0.1}, "r²SCAN+rVV10": {"anions'_mean_travel_against_the_cations_A": 1.163, "effective_charge_of_an_anion_over_that_travel_e": -3.01, "images": {"charge_switched_uC_per_cm2": [0.0, 5.6, 14.0, 27.6, 48.9, 76.2, 106.8, 136.4, 163.4, 184.5, 198.1, 206.4, 212.0], "energy_meV_per_formula_unit": [0.0, 8.6, 37.6, 88.2, 157.9, 223.4, 250.2, 224.8, 160.9, 91.0, 39.3, 9.4, 0.1], "largest_force_left_eV_per_A": 0.03}}, "top": {"r²SCAN+rVV10": {"a_A": 3.536, "c_A": 4.803, "c_over_a": 1.358, "mean_u": 0.5005, "least_and_most_buckling_of_a_column_A": [-0.02, 0.03], "volume_per_cation_site_A3": 26.01, "by_element": {"Ga": {"coordination": 3.6, "bond_A": 1.987, "bader_charge_e": 1.62}, "Y": {"coordination": 4.6, "bond_A": 2.259, "bader_charge_e": 1.99}, "N": {"coordination": 3.5, "bond_A": 2.048, "bader_charge_e": -1.74}}}, "gap_eV": {"r²SCAN+rVV10": 1.54, "HSE06": 2.25}}}}, "lowest_free_path_found": {"search": "PET-MAD relaxed 10 paths, towards 1 reversed state. The one that was kept, by its r²SCAN+rVV10 top, began as the route by the layered hexagonal structure, taken by single columns. It has 16 high summits in PET-MAD, of which r²SCAN+rVV10 refined 1.", "barrier_meV_per_formula_unit": {"r²SCAN+rVV10": 52.6, "r²SCAN": 47.4, "PBEsol": 51.1, "LDA": 55.7, "HSE06": 45.5}, "PET-MAD": {"deepest_well_on_the_way_under_both_polar_states_meV_per_formula_unit": 2}, "r²SCAN+rVV10": {"barrier_eV_per_cell": 2.52, "barrier_over_the_lowest_uniform_one": 0.21, "columns_at_the_top": {"under a fifth of the way": 11, "on their way": 1, "over four fifths of the way": 12}}, "top": {"r²SCAN+rVV10": {"a_A": 3.388, "c_A": 5.436, "c_over_a": 1.604, "mean_u": 0.5033, "least_and_most_buckling_of_a_column_A": [-0.81, 0.76], "volume_per_cation_site_A3": 27.02, "by_element": {"Ga": {"coordination": 3.9, "bond_A": 1.963, "bader_charge_e": 1.61}, "Y": {"coordination": 4.1, "bond_A": 2.247, "bader_charge_e": 2.0}, "N": {"coordination": 3.5, "bond_A": 2.014, "bader_charge_e": -1.74}}}, "gap_eV": {"r²SCAN+rVV10": 1.87, "HSE06": 2.66}}}, "changes": {"from": "GaN, stress-free", "the barrier to uniform reversal by the layered hexagonal structure, in meV per formula unit": {"r²SCAN+rVV10": -239.8, "r²SCAN": -239.1, "PBEsol": -242.5, "LDA": -253.7, "HSE06": -237.1, "methods_agree_on_the_sign": "yes"}, "the barrier on the lowest free path found, in meV per formula unit": {"r²SCAN+rVV10": -73.6, "r²SCAN": -72.6, "PBEsol": -67.4, "LDA": -70.9, "HSE06": -70.9, "methods_agree_on_the_sign": "yes"}, "the polarisation that reverses by the layered hexagonal structure, in μC/cm²": {"r²SCAN+rVV10": -28.2, "r²SCAN": -27.6, "PBEsol": -27.7, "LDA": -28.8, "methods_agree_on_the_sign": "yes"}}, "r²SCAN+rVV10_structure_at_the_top_by_the_layered_hexagonal_structure": {"cell_A": [[10.608, 0.0, 0.0], [0.0, 12.249, 0.0], [0.0, 0.0, 9.606]], "fractional_positions": {"Ga": "0.9999 0.0246 0.9708; 0.1608 0.2511 0.9673; 0.9976 0.1584 0.2395; 0.9922 0.0068 0.4724; 0.1541 0.2499 0.4753; 0.9907 0.1728 0.7049; 0.1528 0.4154 0.7105; 0.9945 0.6770 0.2198; 0.1494 0.9244 0.2266; 0.9856 0.4999 0.4730; 0.9911 0.6704 0.7159; 0.1571 0.9261 0.7177; 0.3301 0.1645 0.2276; 0.4997 0.4049 0.2381; 0.5093 0.2434 0.4742; 0.3367 0.4929 0.9712; 0.5070 0.7347 0.9584; 0.5119 0.9203 0.2245; 0.5129 0.7499 0.4857; 0.5128 0.9084 0.7211; 0.8366 0.2510 0.9723; 0.6747 0.1560 0.2373; 0.6753 0.9948 0.4816; 0.8302 0.2450 0.4730; 0.6771 0.1636 0.7155; 0.8347 0.4146 0.7107; 0.6609 0.4977 0.9749; 0.8393 0.9230 0.2290; 0.6726 0.4971 0.4742; 0.8302 0.7537 0.4798; 0.6815 0.6668 0.7142; 0.8432 0.9247 0.7141", "Y": "0.1590 0.4069 0.2226; 0.9946 0.4961 0.9563; 0.1600 0.7629 0.9710; 0.1512 0.7562 0.4704; 0.3354 0.9961 0.9772; 0.5064 0.2515 0.9907; 0.3416 0.9988 0.4684; 0.3250 0.1727 0.7192; 0.5156 0.4145 0.7207; 0.3418 0.6677 0.2197; 0.3329 0.4876 0.4738; 0.3359 0.6683 0.7227; 0.6745 0.0006 0.9659; 0.8251 0.4083 0.2303; 0.8280 0.7610 0.9602; 0.6707 0.6680 0.2326", "N": "0.9913 0.0043 0.2321; 0.1618 0.2253 0.2365; 0.9932 0.1664 0.4790; 0.1391 0.4114 0.4664; 0.0023 0.0104 0.7121; 0.1406 0.2598 0.7081; 0.9983 0.1821 0.9667; 0.1798 0.4090 0.9715; 0.9903 0.5226 0.2194; 0.1529 0.7595 0.2215; 0.9763 0.6576 0.4881; 0.1487 0.9341 0.4523; 0.9953 0.4999 0.7146; 0.1504 0.7658 0.7188; 0.9953 0.6690 0.9499; 0.1456 0.9401 0.9926; 0.3492 0.0021 0.2243; 0.5008 0.2411 0.2340; 0.3331 0.1846 0.4756; 0.5207 0.4028 0.4795; 0.3297 0.9850 0.7208; 0.5210 0.2351 0.7263; 0.3162 0.1754 0.9713; 0.5005 0.4281 0.9721; 0.3449 0.4836 0.2310; 0.5057 0.7701 0.2272; 0.3470 0.6746 0.4742; 0.5249 0.9074 0.4942; 0.3166 0.4855 0.7148; 0.5248 0.7466 0.7178; 0.3426 0.6555 0.9705; 0.5068 0.8889 0.9527; 0.6725 0.9954 0.2310; 0.8368 0.2290 0.2430; 0.6672 0.1575 0.4645; 0.8311 0.4118 0.4749; 0.6770 0.0033 0.7173; 0.8295 0.2513 0.7031; 0.6891 0.1734 0.9883; 0.8116 0.4071 0.9675; 0.6460 0.4893 0.2373; 0.8475 0.7673 0.2274; 0.6723 0.6650 0.4750; 0.8372 0.9173 0.4844; 0.6913 0.5109 0.7110; 0.8333 0.7591 0.7144; 0.6594 0.6521 0.9709; 0.8591 0.9355 0.9599"}}, "run_times": ["one route's r²SCAN+rVV10 relaxations and elastic bands in our DFT code, with starts and steps from PET-MAD (96 atoms): 878 s on 4 vCPUs (AMD EPYC).", "a search for paths with PET-MAD, and its r²SCAN+rVV10 saddles in our DFT code (96 atoms): 2,529 s on 8 vCPUs (AMD EPYC).", "a search for paths with PET-MAD, and its r²SCAN+rVV10 saddles in our DFT code (96 atoms): 4,946 s on 16 vCPUs (AMD EPYC).", "r²SCAN+rVV10 single points in our DFT code, with a search for lower electronic states and Bader charges (96 atoms): 549 s on 16 vCPUs (AMD EPYC).", "the phases, bands and saddle relaxed again in r²SCAN, in our DFT code, with steps from PET-MAD (96 atoms): 991 s on 8 vCPUs (AMD EPYC).", "r²SCAN single points in our DFT code, with a search for lower electronic states (96 atoms): 217 s on 16 vCPUs (AMD EPYC).", "the phases, bands and saddle relaxed again in PBEsol, in our DFT code, with steps from PET-MAD (96 atoms): 621 s on 8 vCPUs (AMD EPYC).", "PBEsol single points in our DFT code, with a search for lower electronic states (96 atoms): 58 s on 16 vCPUs (AMD EPYC).", "the phases, bands and saddle relaxed again in LDA, in our DFT code, with steps from PET-MAD (96 atoms): 806 s on 8 vCPUs (AMD EPYC).", "LDA single points in our DFT code, with a search for lower electronic states (96 atoms): 59 s on 16 vCPUs (AMD EPYC).", "HSE06 single points in our DFT code, with a search for lower electronic states (96 atoms): 64 s on one H100.", "r²SCAN+rVV10 single points in our DFT code, with a search for lower electronic states and Berry phases (96 atoms): 565 s on 8 vCPUs (AMD EPYC).", "r²SCAN single points in our DFT code, with a search for lower electronic states and Berry phases (96 atoms): 241 s on 16 vCPUs (AMD EPYC).", "PBEsol single points in our DFT code, with a search for lower electronic states and Berry phases (96 atoms): 87 s on 16 vCPUs (AMD EPYC).", "LDA single points in our DFT code, with a search for lower electronic states and Berry phases (96 atoms): 87 s on 16 vCPUs (AMD EPYC)."]}